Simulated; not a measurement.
{"formula": "TiRu3O8", "space_group": "Immm", "property": "phonon-limited electrical resistivity", "method": {"name": "An attempt at harmonic phonons and their coupling to the electrons by linear response in r²SCAN, without spin–orbit coupling", "program": "dft", "known_error": "In our tests, several metals that have been made had an imaginary phonon in PBEsol, and of the 48 that didn't, three had one in r²SCAN."}, "notes": ["The run wasn't on the structure given, but on the one to which it relaxes again in r²SCAN without moments.", "The remaining notes are on the crystal's structure and ground state.", "Without a U, r²SCAN can turn an insulating oxide or halide with moments into a metal.", "r²SCAN can give a metal moments that are too large, or that the real one lacks, and can choose the wrong order."], "caution": "The crystal's structure or ground state is in some doubt; see the notes after the results.", "structure": {"cell": {"a": 5.901, "b": 6.562, "c": 6.548}, "sites": [["Ti", "2a", 0, 0, 0], ["Ru", "2b", 0, 0.5, 0.5], ["Ru", "4f", 0.2579, 0.5, 0], ["O", "4g", 0, 0.3082, 0], ["O", "4h", 0, 0.2101, 0.5], ["O", "8m", 0.2402, 0, 0.2002]], "relaxed_in": "r²SCAN", "starting_structure": "an ordered model of a disordered alloy, made by putting other elements into a structure from the Materials Project or the Crystallography Open Database and relaxing it with the learned potential PET-OMat"}, "values": {"resistivity_300K_microohm_cm": null}, "ground_state": {"method": "r²SCAN", "program": "dft", "energy_above_hull_meV_per_atom": 43, "magnetic_order": "antiferromagnetic", "kind_of_order_is_decided_in_this_method": false}, "notes_on_the_results": {"notes": ["No value is given. The ground state has moments, which a run in PBEsol didn't keep, and this calculation is of the crystal without them.", "In r²SCAN it has an imaginary harmonic phonon, of 8.5i meV at q = (0, 0, 1) in the reciprocal axes of the cell that is given. The crystal may distort, or be held by its atoms' own motion, or the functional may be wrong. In that phonon, Ti has 74% of the atoms' mean square displacement and Ru 19%. That displacement is 100% along b. Of the mean square motion between Ti and its nearest neighbours (O), 35% is along the bonds and the rest across them. The run stops at the first phonon past about 2.5i meV, so any that it hadn't reached may be more strongly imaginary.", "The remaining notes are on the crystal's structure and ground state.", "The magnetic order is undecided, since the lowest states are too close to rank with confidence.", "The ground state leaves out spin–orbit coupling, which is strong on Ru, and can change or remove the moments, and with them the order and any gap."]}, "run_times": {"this_property": ["r²SCAN single point, 2 runs (12 atoms): 6 s (72 k-points) and 15 s (9×9×9 k-mesh) on 4 vCPUs (AMD EPYC).", "r²SCAN relaxation (12 atoms, 288 k-points, 7 steps): 9 s on 16 vCPUs (AMD EPYC).", "r²SCAN DFPT electron–phonon coupling with its ground state, Boltzmann resistivity and Eliashberg equations, stopped early after an imaginary phonon (12 atoms, 432 k-points, 16-point q-mesh): 51 min on 60 vCPUs (AMD EPYC).", "Together these used 51 vCPU-hours."]}}